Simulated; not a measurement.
{"formula": "Hf3N4", "space_group": "I-43d", "property": "relaxed structure and ground state", "method": {"name": "r²SCAN0", "program": "dft", "in_general": "The crystal is relaxed with density functional theory in a plane-wave PAW code, using r²SCAN0, a hybrid of r²SCAN with a quarter of exact exchange, with spin. DFT starts from a learned potential's guess (PET-MAD or PET-OMat) where that lies near the starting structure, and from the starting structure too where the guess goes far. A few collinear magnetic orders are tried wherever a moment survives, and the relaxation keeps the starting symmetry unless such an order lowers it. All this is at 0 K, for perfectly ordered crystals, without zero-point energy, spin–orbit coupling, a Hubbard U or long-range dispersion forces. Here r²SCAN relaxes each crystal first and searches its magnetic orders. r²SCAN0 then relaxes it again on a coarser k-mesh, and its energy is corrected to the usual mesh by the change that r²SCAN shows between the two. In HSE06, where we tested it, that leaves an error of about 2 meV per atom in an insulator, and up to 20 in a metal. Where both functionals give a crystal no moments and a gap of over 0.15 eV, and r²SCAN shows that the coarser mesh displaces its structure, that is corrected in the same way."}, "values": {"volume_Å3_per_atom": 10.69, "density_g_per_cm3": 13.12, "formation_energy_eV_per_atom": -1.837, "band_gap_eV": 2.9, "least_direct_gap_eV": 2.9, "magnetic_order": "none"}, "structure": {"cell": {"a": 6.69}, "sites": [["Hf", "12a", 0.375, 0, 0.25], ["N", "16c", 0.0646, 0.0646, 0.0646]], "relaxed_in": "r²SCAN0", "starting_structure": "a measured one from the Crystallography Open Database", "before_relaxation": {"space_group": "I-43d", "cell": {"a": 6.701}, "sites": [["Hf", "12a", 0.375, 0, 0.25], ["N", "16c", 0.063, 0.063, 0.063]]}}, "measured": ["Measured at an unlisted temperature: a = 6.701 Å (Zerr et al., Nature Materials, 2003; COD 1533300). That crystal was made under high pressure. The relaxed volume is 0.5% smaller. In the measured cell, the relaxed fractional coordinates put every atom within 0.02 Å of its measured place."], "notes_on_the_results": {"notes": ["Relaxed Hf₃N₄: space group I-43d, 14 atoms in the primitive cell, 10.69 Å³ per atom, 13.12 g/cm³", "Neighbours: Hf has 8 N (4 at 2.19 and 4 at 2.46 Å) and 12 Hf (8 at 3.13 and 4 at 3.74 Å). N has 6 Hf (3 at 2.19 and 3 at 2.46 Å).", "Formation energy: −1.837 eV per atom, from hcp Hf (space group P6_3/mmc) and N₂ molecules.", "Magnetism: no moments.", "r²SCAN had relaxed the crystal to 10.78 Å³ per atom.", "Band gap (r²SCAN0): 2.90 eV, direct, at Γ. On this structure r²SCAN's gap is 1.35 eV, and direct."]}, "run_times": {"this_calculation": ["r²SCAN single point, 4 runs (14 atoms): from 4 s (32 k-points) to 10 s (7×7×7 k-mesh) on 4 vCPUs, summing to 31 s.", "r²SCAN relaxation (14 atoms, 4×4×4 k-mesh, 4 steps): 6 s on 4 vCPUs (Intel Xeon).", "r²SCAN0 relaxation (14 atoms, 32 k-points, 5 steps): 72 s on 16 vCPUs (Intel Xeon).", "r²SCAN single point with band energies, 2 runs (14 atoms, 4×4×4 k-mesh): 4 s (bands at 2 k-points) and 12 s (bands at 32 k-points) on 4 vCPUs.", "r²SCAN0 single point with band energies (14 atoms, 5×5×5 k-mesh, bands at 1 k-point): 56 s on 16 vCPUs (AMD EPYC).", "Together these used 38 vCPU-minutes."]}}